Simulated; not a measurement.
{"formula": "Sr2MnPt4Ga3", "space_group": "P-4m2", "property": "orbital make-up of the electronic states", "method": {"name": "r²SCAN, with Löwdin's projections of the states", "program": "our DFT code", "known_error": "In our tests on 61 crystals, our DFT code and VASP agreed within 0.05 eV on a centre and 1 point on a share nine times in ten, but another choice of orbitals often changes a share by 10 to 60% of itself, and typically moves a centre by 0.1 eV, or by 0.3 for an early metal's d and 0.7 for a metal's p."}, "notes": ["Our DFT code projects the states on free atoms' orbitals, made orthogonal by Löwdin's method, and our own script averages over energy, so counts and shares are approximate.", "A shell's centre is the mean energy of the middle 80% of its filled states, over all its element's atoms, and its marks are the means around their 10% and 90% points. Its count includes its share of the bonds, so a formally empty shell has one too.", "Energies are from the Fermi level, and states are counted down to −12 eV, or −17 for Ga 4s and Ga 4p. A shell may have gaps between its marks, so its centre is a mean and needn't be a level. Weight in a distant band can pull a mark far out, and the centre too.", "Densities of states are of both spins, and are converged to about 5%, except beside narrow peaks and in dips. Those at the Fermi level are averaged over about 0.1 eV, so beside a steep edge they take in its tail.", "The rest of the states lies in shells that aren't named, such as most elements' outer s, or in no orbital, as between the atoms. Most metals' empty p shells aren't projected on, so their neighbours' counts and shares take in part of that weight.", "The empty d shell of Sr is projected on for the shares, and not for the counts.", "The d shell of Sr is wide enough to take in part of the neighbours' states, so its weight at the Fermi level can be too high.", "These states are calculated without spin–orbit coupling, which would split Pt 5d.", "The remaining notes are on the crystal's structure and ground state.", "r²SCAN can give a metal moments that are too large, or that the real one lacks, and can choose the wrong order."], "structure": {"cell": {"a": 4.25, "c": 10.875}, "sites": [["Sr", "2g", 0, 0.5, 0.2526], ["Mn", "1a", 0, 0, 0], ["Pt", "1c", 0.5, 0.5, 0.5], ["Pt", "1d", 0, 0, 0.5], ["Pt", "2g", 0, 0.5, 0.8643], ["Ga", "1b", 0.5, 0.5, 0], ["Ga", "2g", 0, 0.5, 0.6293]], "relaxed_in": "r²SCAN", "starting_structure": "a calculated one from the Alexandria database"}, "values": {"filled_shells": {"Mn 3d": {"electrons_per_atom": 5.5, "centre_eV": -3.41, "lower_mark_eV": -4.8, "upper_mark_eV": -1.7}, "Pt 5d": {"electrons_per_atom": 9.1, "centre_eV": -3.64, "lower_mark_eV": -5.1, "upper_mark_eV": -2.2}, "Ga 4s": {"electrons_per_atom": 1.4, "centre_eV": -6.76, "lower_mark_eV": -8.7, "upper_mark_eV": -1.5}, "Ga 4p": {"electrons_per_atom": 2.4, "centre_eV": -3.35, "lower_mark_eV": -5.8, "upper_mark_eV": -0.5}}, "states_at_the_fermi_level_per_eV_per_atom": 0.46, "mean_states_per_eV_per_atom_in_ranges_from_the_fermi_level": {"−1.5 to 0 eV": 0.33, "−0.3 to 0 eV": 0.38, "0 to 0.3 eV": 0.5, "0 to 1.5 eV": 0.52}, "shares_at_the_fermi_level_percent": {"Ga 4p": 33, "Pt 5d": 25, "Sr 4d": 17, "Mn 3d": 7, "Ga 4s": 5, "the rest": 14}, "states_at_the_fermi_level_per_eV_per_atom_of_its_element": {"Sr 4d": 0.38, "Mn 3d": 0.33, "Pt 5d": 0.29, "Ga 4s": 0.082, "Ga 4p": 0.51}}, "ground_state": {"method": "r²SCAN", "program": "our DFT code", "energy_above_hull_meV_per_atom": 9, "magnetic_order": "antiferromagnetic"}, "notes_on_the_results": {"notes": ["Within 1.5 eV of the Fermi level the density of states, per eV and atom and averaged over about 0.1 eV, is highest (0.65) at the upper end of that range. Within 1.5 eV of the Fermi level it is lowest (0.24) at −1.00 eV."]}, "run_times": {"this_property": ["Our DFT code, r²SCAN single point with density of states, 2 runs (20 atoms, 6×6×6 k-mesh, 12×12×12 k-mesh for the density of states, spin-polarised): 6.0 min each on 16 vCPUs (AMD EPYC).", "Of these, the runs added for the analysis of the shells (methods run: r²SCAN) used 97 vCPU-minutes.", "Of these, the runs added for the analysis of the Fermi level (methods run: r²SCAN) used 96 vCPU-minutes.", "A calculation may also rest on runs that weren't added for it."]}}